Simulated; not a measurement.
{"formula": "ScCoB2", "space_group": "Pnma", "property": "electric field gradients and quadrupole couplings", "method": {"name": "r²SCAN", "program": "dft", "known_error": "In our tests on 74 crystals, 83 quadrupole couplings of various elements lay typically 10% from the measured ones, and within 25% four times in five, though small ones can be far off."}, "notes": ["The gradients are for atoms at rest. Vzz is the tensor's principal value of largest size. A coupling is the size of eQVzz/h, for the isotope's tabulated quadrupole moment Q (Stone, IAEA, INDC(NDS)-0833, 2021).", "The remaining notes are on the crystal's structure and ground state.", "r²SCAN puts the magnetic metals Cr, Fe and Co too low in energy beside many of their compounds, so one that has been made can seem unstable, most of all where that element is among its competing phases."], "caution": "Some of these results are doubtful; see the notes after them.", "values": {"sites": {"Sc": {"Vzz_1e21_V_per_m2": -1.94, "asymmetry": 0.27, "isotope": "45Sc", "quadrupole_coupling_size_MHz": 10.3, "highest_NQR_line_MHz": 2.2}, "Co": {"Vzz_1e21_V_per_m2": -4.59, "asymmetry": 0.45, "isotope": "59Co", "quadrupole_coupling_size_MHz": 46.6, "highest_NQR_line_MHz": 9.78}, "B": {"Vzz_1e21_V_per_m2": -0.62, "asymmetry": 0.45, "Vzz_axis": "towards a neighbouring B", "isotope": "11B", "quadrupole_coupling_size_MHz": 0.61, "highest_NQR_line_MHz": 0.315}}}, "structure": {"cell": {"a": 5.495, "b": 5.045, "c": 5.781}, "sites": [["Sc", "4c", 0.0032, 0.25, 0.1623], ["Co", "4c", 0.1807, 0.25, 0.6723], ["B", "8d", 0.1381, 0.5831, 0.4601]], "relaxed_in": "r²SCAN", "starting_structure": "a calculated one from the Alexandria database"}, "ground_state": {"method": "r²SCAN", "program": "dft", "energy_above_hull_meV_per_atom": 28, "magnetic_order": "none"}, "notes_on_the_results": {"notes": ["By Löwdin's projections, B's p orbital along the axis of Vzz holds 0.92 electrons, and the two across it 0.93 each on average. These counts move charge from anions to cations, so they compare only between sites with like neighbours, and to about 0.03 electron. In our tests an imbalance of under 0.2 electron followed the gradient poorly.", "At Sc and Co, a coarser mesh of k-points may change the gradient by up to a quarter, or by 0.04 × 10²¹ V/m² where it is small."]}, "run_times": {"this_property": ["r²SCAN single point with electric field gradients, 2 runs (16 atoms): 11 s (560 k-points) and 20 s (1,152 k-points) on 16 vCPUs (AMD EPYC).", "r²SCAN single point (16 atoms, 560 k-points): 16 s on 16 vCPUs (AMD EPYC).", "Together these used 13 vCPU-minutes."]}}